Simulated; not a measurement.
{"formula": "KErMo2O8", "space_group": "Pbcn", "property": "electric field gradients and quadrupole couplings", "method": {"name": "r²SCAN", "program": "our DFT code", "known_error": "In our tests on 74 crystals, 83 quadrupole couplings of various elements lay typically 10% from the measured ones, and within 25% four times in five, though small ones can be far off."}, "notes": ["The gradients are for atoms at rest. Vzz is the tensor's principal value of largest size. A coupling is the size of eQVzz/h, for the isotope's tabulated quadrupole moment Q (Stone, IAEA, INDC(NDS)-0833, 2021). A site's number counts its element's sites in the structure's order.", "Any hyperfine field from the 4f moments of Er is left out.", "The remaining notes are on the crystal's structure and ground state.", "Er is calculated as trivalent, with its 4f electrons held in the core, so their moment and levels are left out. Its PAW file is pslibrary's, regenerated with an added f projector that was set by agreement with VASP.", "The gap in r²SCAN is usually too narrow, but the 4f levels that are left out, above all Pr's and Tb's, can really lie inside a wide gap, and make the real one narrower still."], "caution": "Some of these results are doubtful; see the notes after them.", "values": {"sites": {"K": {"Vzz_1e21_V_per_m2": 1.46, "asymmetry": 0.32, "Vzz_axis": "at 64° to its shortest bond (to O)", "isotope": "39K", "quadrupole_coupling_size_MHz": 2.13, "highest_NQR_line_MHz": 1.08}, "Er": {"Vzz_1e21_V_per_m2": null}, "Mo": {"Vzz_1e21_V_per_m2": -8.76, "asymmetry": 0.44, "isotope": "95Mo", "quadrupole_coupling_size_MHz": 4.66, "highest_NQR_line_MHz": 1.35}, "O1": {"Vzz_1e21_V_per_m2": 0.74, "asymmetry": 0.81, "isotope": "17O", "quadrupole_coupling_size_MHz": 0.457, "highest_NQR_line_MHz": 0.125}, "O2": {"Vzz_1e21_V_per_m2": 2.56, "asymmetry": 0.78, "isotope": "17O", "quadrupole_coupling_size_MHz": 1.59, "highest_NQR_line_MHz": 0.435}, "O3": {"Vzz_1e21_V_per_m2": 3.06, "asymmetry": 0.59, "isotope": "17O", "quadrupole_coupling_size_MHz": 1.9, "highest_NQR_line_MHz": 0.537}, "O4": {"Vzz_1e21_V_per_m2": 3.26, "asymmetry": 0.59, "isotope": "17O", "quadrupole_coupling_size_MHz": 2.02, "highest_NQR_line_MHz": 0.571}}}, "structure": {"cell": {"a": 5.038, "b": 18.55, "c": 7.86}, "sites": [["K", "4c", 0, 0.2252, 0.25], ["Er", "4c", 0, 0.9963, 0.25], ["Mo", "8d", 0.0209, 0.4002, 0.5094], ["O", "8d", 0.1055, 0.3139, 0.985], ["O", "8d", 0.2343, 0.4038, 0.3312], ["O", "8d", 0.2421, 0.4076, 0.6862], ["O", "8d", 0.2477, 0.034, 0.5031]], "relaxed_in": "r²SCAN", "starting_structure": "a measured one from the Crystallography Open Database"}, "ground_state": {"method": "r²SCAN", "program": "our DFT code", "energy_above_hull_meV_per_atom": 0, "magnetic_order_without_4f_moments": "none"}, "notes_on_the_results": {"notes": ["In 10²¹ V/m², Vzz comes out as −12.7 (asymmetry 0.54) at Er. That isn't given as a value, since the 4f electrons are frozen as a round shell, which leaves out their own gradient.", "Where the asymmetry is near 1, Vzz's sign and axis say little."]}, "run_times": {"this_property": ["Our DFT code, r²SCAN single point with electric field gradients (48 atoms, 48 k-points): 38 s on 16 vCPUs (AMD EPYC)."]}}